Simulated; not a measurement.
{"formula": "FeAsS", "space_group": "P2_1/c", "property": "orbital make-up of the electronic states", "method": {"name": "r²SCAN, with Löwdin's projections of the states", "program": "our DFT code", "known_error": "In our tests on 61 crystals, our DFT code and VASP agreed within 0.05 eV on a centre and 1 point on a share nine times in ten, but another choice of orbitals often changes a share by 10 to 60% of itself, and typically moves a centre by 0.1 eV, or by 0.3 for an early metal's d and 0.7 for a metal's p."}, "notes": ["Our DFT code projects the states on free atoms' orbitals, made orthogonal by Löwdin's method, and our own script averages over energy, so counts and shares are approximate.", "A shell's centre is the mean energy of the middle 80% of its filled states, over all its element's atoms, and its marks are the means around their 10% and 90% points. Its count includes its share of the bonds, so a formally empty shell has one too.", "Energies are from the valence-band top, and states are counted down to −12 eV, or −17 for As 4s, As 4p and S 3p. A shell may have gaps between its marks, so its centre is a mean and needn't be a level. Weight in a distant band can pull a mark far out, and the centre too.", "The shares of the highest filled and the lowest empty state are means over any states that are degenerate with them. Those within 0.3 eV can differ, since a flatter band nearby can outweigh that state.", "The rest of the states lies in shells that aren't named, such as most elements' outer s, or in no orbital, as between the atoms. Most metals' empty p shells aren't projected on, so their neighbours' counts and shares take in part of that weight."], "values": {"filled_shells": {"Fe 3d": {"electrons_per_atom": 7.0, "centre_eV": -1.46, "lower_mark_eV": -4.5, "upper_mark_eV": -0.3}, "As 4s": {"electrons_per_atom": 1.7, "centre_eV": -10.53, "lower_mark_eV": -13.4, "upper_mark_eV": -5.5}, "As 4p": {"electrons_per_atom": 3.3, "centre_eV": -3.33, "lower_mark_eV": -8.4, "upper_mark_eV": -0.8}, "S 3p": {"electrons_per_atom": 4.3, "centre_eV": -4.71, "lower_mark_eV": -7.6, "upper_mark_eV": -1.9}}, "shares_within_0.3_eV_of_the_valence_band_top_percent": {"Fe 3d": 80, "As 4p": 10, "S 3p": 6, "the rest": 3}, "shares_within_0.3_eV_of_the_conduction_band_bottom_percent": {"Fe 3d": 74, "S 3p": 17, "As 4p": 5, "As 4s": 1, "the rest": 2}, "shares_of_the_highest_filled_state_percent": {"Fe 3d": 78, "S 3p": 9, "As 4p": 9, "As 4s": 1, "the rest": 2}, "shares_of_the_lowest_empty_state_percent": {"Fe 3d": 78, "S 3p": 18, "As 4p": 3, "the rest": 1}}, "structure": {"cell": {"a": 5.697, "b": 5.643, "c": 5.715, "beta": 111.72}, "sites": [["Fe", "4e", 0.2126, 0.0087, 0.2038], ["As", "4e", 0.3527, 0.6304, 0.1288], ["S", "4e", 0.1524, 0.1304, 0.8225]], "relaxed_in": "r²SCAN", "starting_structure": "a measured one from the Crystallography Open Database"}, "ground_state": {"method": "r²SCAN", "program": "our DFT code", "energy_above_hull_meV_per_atom": 5, "magnetic_order": "none"}, "notes_on_the_results": {"notes": ["The remaining notes are on the crystal's structure and ground state.", "At its size, the gap in r²SCAN is typically 20 to 40% too narrow, by our tests, and can be under half the real one."]}, "run_times": {"this_property": ["Our DFT code, r²SCAN single point with density of states (12 atoms, 180 k-points, 1,210-point k-mesh for the density of states): 20 s on 16 vCPUs (AMD EPYC)."]}}